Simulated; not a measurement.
{"material": "amorphous SiO₂/largely crystalline HfO₂ with an oxide layer of 75% Tm and 25% Po", "family": "dipole layers between amorphous silica and largely crystalline hafnia", "design": {"dopant": "Po", "codopant": "Tm", "share": 75}, "added_cations_1e14_per_cm2": {"Po": 1.81, "Tm": 5.44}, "method": "Learned potentials made this structure. NEP89 quenched the two films, and PET-MAD relaxed them, and then, with every mass set to 25 u, melted the middle of the stack at 5000 K, held it at 3200 K for 4.5 ps, cooled it to 1400 K in 9 ps and then to 100 K, and relaxed it. r²SCAN in our DFT code at 500 eV (PAW, Γ point, dipole correction) then relaxed it for up to 12 steps, towards 0.12 eV/Å. Atoms tagged 0 stayed where the potentials put them, and those tagged 2 moved as one body. The undoped stacks' and crystalline oxides' values were calculated beforehand in our DFT code, with the same PAW files. A threshold shift is the vacuum step of a blank, which is the same stack with a layer of HfO₂, less this stack's. The learned potential is poor for open 4f shells, so it melted Lu in place of Tm, and only the DFT relaxation tells the two apart. There Tm is trivalent, with its 4f electrons held in the core, so their levels are left out of the gap.", "check_against_measurements": "This method missed its check: for six elements, differences between mean shifts were 0.32 V off, where 0.25 was allowed and predicting no change gives 0.44. That supports a large change's direction, and not its size. The other quantities are unchecked. No measured shift was compared for Po. No measured shift was compared for Tm.", "limits": "There is no silicon channel, gate metal or fixed charge, and the layer was put at the interface by hand. The potentials have no explicit long-range electrostatics. PET-MAD's energies favour large dipoles more than r²SCAN's do, so it probably exaggerates differences between layers. The slab's free faces can set its gap. The melt's height is fixed by an assumed volume for each oxide, which the added thickness mostly repeats.", "note": "This is one small glass. Its step scatters from glass to glass by 0.6 to 1.2 V, depending on the layer, so only the mean of many is a prediction. A state's shares are as our DFT code divides it among the atoms, and another division would give other shares.", "caution": "Some of these results are doubtful; see the notes after them.", "zero_of_the_shifts": "The blank only adds HfO₂ to HfO₂, which should shift nothing, yet its vacuum step lies 0.26 ± 0.05 V from that of the stack with no layer, for an unknown cause. So the zero of these shifts is unsure by about that much, and those from the blank were mostly more negative than the measured ones.", "threshold_shift_of_all_cells_V": {"mean": -0.529, "standard_error": 0.073, "cells": 125, "mean_from_the_stack_with_no_layer": -0.262}, "r2SCAN": {"vacuum_step_hafnia_less_silica_eV": -1.042, "slab_gap_eV": 3.509, "highest_filled_state_shares": {"O": 0.95, "Si": 0.02, "Hf": 0.01, "Po": 0.0, "Tm": 0.02}, "lowest_empty_state_shares": {"O": 0.46, "Si": 0.04, "Hf": 0.01, "Po": 0.47, "Tm": 0.01}, "threshold_shift_V": -0.477, "largest_force_left_eV_per_angstrom": 0.051, "dopants": {"Po": {"effective_coordination_number": 3.99, "oxygen_bond_angstrom": 2.108, "share_of_its_oxygens_on_Si": 0.56, "share_of_its_oxygens_on_Hf": 0.44}, "Tm": {"effective_coordination_number": 5.55, "oxygen_bond_angstrom": 2.234, "share_of_its_oxygens_on_Si": 0.54, "share_of_its_oxygens_on_Hf": 0.5}}, "Si_O_Si_bridges": 40, "oxygens_on_one_Si": 16, "O_O_bonds": 0}, "structure_from_the_learned_potentials": {"cell_angstrom": [10.5, 10.5, 29.0], "elements": "O Si O Si O O O Si O O Si Si O O Si Si O Si O Si O O O O O O Si O O Si Si O Si O O O O O O O O O Si O Si Si Si Si O O O O O O O O Si Si O O O O Si Si O O Si O O O O Si O O Hf O Hf O O O O O O O Hf Hf O Hf O O O O O O O O O O O Hf O Hf O O O Hf Hf O Hf O Hf O O O O Hf O O O O O Hf Hf Hf O Hf O Hf O O O O O Hf Hf O Hf Hf Hf O Hf O Hf O Po O O O O O Tm Tm O O O O Tm O Tm Tm Po O O Tm O", "tags": "100110101110011100010110001110011100100000011001011110001000101100111110121121111111111222122111222222212111222122212121222111112221211222211122111111111111111111111", "positions_angstrom": [[8.91, 4.016, 12.876], [8.084, 5.656, 6.579], [2.458, 1.23, 7.776], [1.661, 2.219, 11.046], [4.195, 6.294, 9.932], [4.621, 7.228, 5.484], [2.405, 3.034, 9.85], [8.967, 0.831, 7.164], [0.077, 5.847, 12.528], [8.235, 6.731, 10.576], [3.901, 1.3, 13.071], [7.81, 8.662, 6.781], [7.625, 8.585, 8.414], [1.833, 6.767, 10.63], [3.337, 6.2, 11.309], [6.602, 9.198, 9.539], [8.011, 5.58, 8.208], [2.859, 3.557, 5.746], [8.404, 7.239, 6.252], [8.18, 2.619, 13.298], [5.014, 1.647, 7.222], [6.037, 8.029, 10.49], [7.945, 8.252, 15.413], [6.356, 9.006, 6.149], [0.539, 3.223, 7.944], [4.599, 8.04, 7.948], [6.46, 1.207, 11.138], [9.492, 4.553, 10.329], [7.601, 8.21, 12.641], [5.016, 5.669, 5.898], [3.93, 6.607, 8.374], [7.157, 10.276, 10.695], [1.239, 7.364, 9.185], [3.26, 7.307, 12.559], [9.648, 1.973, 6.215], [4.716, 5.544, 7.476], [0.999, 0.961, 10.298], [10.43, 6.488, 8.932], [6.643, 5.344, 5.814], [5.637, 10.237, 8.738], [2.336, 6.854, 8.132], [2.965, 3.714, 7.358], [6.07, 1.26, 8.369], [6.072, 2.046, 9.798], [6.988, 7.19, 11.529], [10.417, 3.417, 6.425], [4.815, 8.59, 6.418], [2.921, 0.107, 15.541], [9.85, 0.458, 8.458], [9.83, 9.66, 10.991], [6.887, 10.489, 14.223], [2.667, 1.621, 12.111], [9.565, 6.314, 15.925], [3.967, 4.629, 5.151], [7.546, 1.38, 7.722], [0.984, 8.976, 9.023], [6.66, 9.289, 15.257], [3.644, 0.997, 6.633], [3.87, 9.921, 6.203], [9.304, 4.615, 6.194], [5.187, 1.039, 12.095], [1.226, 3.705, 5.443], [9.016, 5.857, 9.47], [10.094, 4.441, 11.831], [8.76, 9.914, 6.376], [3.258, 1.998, 5.387], [0.111, 10.231, 9.711], [6.354, 6.002, 12.422], [6.8, 3.011, 14.008], [3.627, 4.808, 12.007], [4.124, 10.452, 19.122], [2.073, 2.758, 8.31], [1.114, 3.858, 16.395], [3.248, 9.217, 22.027], [8.426, 4.84, 17.003], [10.063, 7.985, 17.928], [1.495, 8.102, 22.312], [1.514, 7.906, 20.204], [1.499, 0.269, 19.655], [1.95, 1.401, 15.627], [5.014, 7.894, 20.177], [5.172, 3.386, 16.492], [5.07, 2.477, 20.156], [1.747, 5.704, 19.026], [3.076, 1.442, 19.711], [3.26, 6.949, 19.569], [2.044, 9.27, 15.923], [10.246, 0.189, 23.415], [8.495, 4.287, 23.841], [4.994, 4.286, 23.849], [4.714, 5.454, 19.386], [8.497, 1.481, 23.79], [1.498, 9.541, 23.839], [6.832, 10.1, 16.715], [7.07, 5.455, 15.489], [3.151, 3.028, 18.214], [10.245, 9.217, 22.026], [8.494, 9.539, 23.841], [4.995, 6.73, 23.791], [3.247, 5.437, 23.417], [10.243, 1.44, 21.83], [3.248, 0.186, 23.418], [1.493, 6.731, 23.784], [8.532, 2.464, 20.261], [1.492, 1.482, 23.788], [10.332, 1.275, 19.774], [10.407, 6.833, 19.545], [6.591, 9.869, 19.158], [6.746, 0.187, 23.417], [3.248, 3.967, 22.026], [8.494, 2.851, 22.315], [10.437, 2.235, 18.066], [6.742, 3.968, 22.028], [3.247, 1.44, 21.835], [4.996, 9.538, 23.844], [1.104, 3.898, 18.352], [6.74, 6.691, 21.835], [7.016, 4.923, 18.467], [6.743, 9.218, 22.025], [1.395, 2.83, 20.201], [10.245, 6.689, 21.831], [8.494, 8.102, 22.315], [6.744, 5.436, 23.419], [5.074, 9.336, 17.844], [9.832, 5.098, 18.544], [8.267, 9.143, 18.059], [8.468, 7.576, 20.012], [0.11, 8.473, 15.913], [1.498, 4.289, 23.841], [3.247, 6.69, 21.834], [4.999, 1.481, 23.793], [6.602, 2.109, 18.098], [8.497, 6.728, 23.785], [5.261, 3.675, 18.451], [6.541, 6.633, 19.605], [10.247, 3.965, 22.026], [4.996, 8.1, 22.316], [1.497, 2.851, 22.314], [10.247, 5.437, 23.414], [10.103, 8.893, 13.969], [7.004, 1.213, 19.781], [8.854, 0.016, 19.379], [4.995, 2.85, 22.318], [6.744, 1.442, 21.833], [1.113, 7.682, 12.752], [9.21, 1.569, 13.992], [5.288, 8.448, 15.405], [3.832, 5.289, 15.082], [1.453, 7.178, 14.689], [0.656, 3.227, 11.82], [3.119, 3.34, 15.831], [3.513, 7.291, 15.528], [9.684, 10.157, 16.562], [3.47, 0.004, 13.974], [3.695, 7.729, 17.722], [4.156, 2.566, 14.039], [6.552, 1.856, 15.897], [6.711, 7.715, 17.964], [8.652, 10.083, 12.743], [5.112, 4.565, 13.558], [8.275, 6.518, 14.279], [8.475, 3.031, 16.28], [7.77, 1.778, 11.92], [10.296, 1.765, 15.981], [4.241, 0.254, 16.474]]}, "structure_after_r2SCAN": {"cell_angstrom": [10.5, 10.5, 29.0], "elements": "O Si O Si O O O Si O O Si Si O O Si Si O Si O Si O O O O O O Si O O Si Si O Si O O O O O O O O O Si O Si Si Si Si O O O O O O O O Si Si O O O O Si Si O O Si O O O O Si O O Hf O Hf O O O O O O O Hf Hf O Hf O O O O O O O O O O O Hf O Hf O O O Hf Hf O Hf O Hf O O O O Hf O O O O O Hf Hf Hf O Hf O Hf O O O O O Hf Hf O Hf Hf Hf O Hf O Hf O Po O O O O O Tm Tm O O O O Tm O Tm Tm Po O O Tm O", "tags": "100110101110011100010110001110011100100000011001011110001000101100111110121121111111111222122111222222212111222122212121222111112221211222211122111111111111111111111", "positions_angstrom": [[8.94, 4.055, 12.853], [8.084, 5.656, 6.579], [2.458, 1.23, 7.776], [1.674, 2.236, 11.022], [4.199, 6.299, 9.931], [4.621, 7.228, 5.484], [2.422, 3.059, 9.838], [8.967, 0.831, 7.164], [0.102, 5.88, 12.449], [8.254, 6.754, 10.557], [3.93, 1.299, 13.006], [7.81, 8.662, 6.781], [7.625, 8.585, 8.414], [1.852, 6.79, 10.623], [3.36, 6.221, 11.327], [6.61, 9.211, 9.529], [8.011, 5.58, 8.208], [2.859, 3.557, 5.746], [8.404, 7.239, 6.252], [8.2, 2.647, 13.203], [5.014, 1.647, 7.222], [6.024, 8.039, 10.454], [7.928, 8.282, 15.304], [6.356, 9.006, 6.149], [0.539, 3.223, 7.944], [4.599, 8.04, 7.948], [6.476, 1.236, 11.091], [9.487, 4.545, 10.305], [7.584, 8.234, 12.58], [5.016, 5.669, 5.898], [3.93, 6.607, 8.374], [7.179, 10.297, 10.666], [1.243, 7.365, 9.183], [3.257, 7.341, 12.562], [9.648, 1.973, 6.215], [4.716, 5.544, 7.476], [1.017, 0.982, 10.262], [10.43, 6.488, 8.932], [6.643, 5.344, 5.814], [5.637, 10.237, 8.738], [2.336, 6.854, 8.132], [2.965, 3.714, 7.358], [6.07, 1.26, 8.369], [6.058, 2.077, 9.768], [6.982, 7.203, 11.48], [10.417, 3.417, 6.425], [4.815, 8.59, 6.418], [2.903, 0.137, 15.419], [9.85, 0.458, 8.458], [9.864, 9.664, 10.973], [6.87, 10.515, 14.108], [2.675, 1.63, 12.078], [9.517, 6.303, 15.784], [3.967, 4.629, 5.151], [7.546, 1.38, 7.722], [0.984, 8.976, 9.023], [6.641, 9.309, 15.139], [3.644, 0.997, 6.633], [3.87, 9.921, 6.203], [9.304, 4.615, 6.194], [5.198, 1.023, 12.022], [1.226, 3.705, 5.443], [9.019, 5.858, 9.462], [10.118, 4.464, 11.798], [8.76, 9.914, 6.376], [3.258, 1.998, 5.387], [0.131, 10.241, 9.692], [6.373, 6.008, 12.366], [6.81, 3.001, 13.893], [3.68, 4.845, 12.038], [4.138, 10.542, 19.003], [2.073, 2.758, 8.31], [1.016, 3.852, 16.217], [3.187, 9.269, 21.83], [8.356, 4.86, 16.826], [10.024, 8.007, 17.767], [1.434, 8.154, 22.116], [1.45, 7.944, 20.014], [1.462, 0.346, 19.381], [1.923, 1.424, 15.461], [4.95, 7.955, 19.966], [5.146, 3.484, 16.303], [5.017, 2.56, 19.976], [1.676, 5.748, 18.834], [3.033, 1.51, 19.517], [3.192, 6.978, 19.389], [2.017, 9.309, 15.782], [10.185, 0.241, 23.219], [8.434, 4.339, 23.645], [4.933, 4.338, 23.652], [4.652, 5.499, 19.224], [8.436, 1.533, 23.594], [1.437, 9.593, 23.642], [6.79, 10.126, 16.589], [6.998, 5.486, 15.245], [3.095, 3.093, 18.013], [10.184, 9.269, 21.829], [8.433, 9.591, 23.645], [4.934, 6.782, 23.595], [3.186, 5.489, 23.221], [10.182, 1.492, 21.634], [3.187, 0.238, 23.221], [1.432, 6.783, 23.588], [8.462, 2.511, 20.067], [1.431, 1.534, 23.591], [10.278, 1.312, 19.59], [10.353, 6.852, 19.38], [6.57, 9.882, 19.025], [6.685, 0.239, 23.221], [3.187, 4.019, 21.83], [8.433, 2.903, 22.119], [10.327, 2.305, 17.907], [6.681, 4.02, 21.831], [3.186, 1.492, 21.639], [4.935, 9.59, 23.648], [1.018, 3.944, 18.177], [6.679, 6.743, 21.639], [6.946, 4.977, 18.279], [6.682, 9.27, 21.829], [1.332, 2.89, 20.01], [10.184, 6.741, 21.634], [8.433, 8.154, 22.118], [6.683, 5.488, 23.223], [5.034, 9.358, 17.744], [9.757, 5.13, 18.367], [8.218, 9.157, 17.927], [8.41, 7.625, 19.817], [0.088, 8.523, 15.815], [1.437, 4.341, 23.644], [3.186, 6.742, 21.637], [4.938, 1.533, 23.597], [6.522, 2.149, 17.92], [8.436, 6.78, 23.589], [5.212, 3.739, 18.268], [6.472, 6.669, 19.432], [10.186, 4.017, 21.83], [4.935, 8.152, 22.12], [1.436, 2.903, 22.117], [10.186, 5.489, 23.218], [10.067, 8.859, 13.839], [6.94, 1.258, 19.598], [8.807, 0.064, 19.197], [4.934, 2.902, 22.121], [6.683, 1.494, 21.637], [1.104, 7.708, 12.704], [9.221, 1.573, 13.859], [5.271, 8.482, 15.259], [3.758, 5.329, 14.995], [1.399, 7.176, 14.612], [0.676, 3.247, 11.795], [3.052, 3.378, 15.702], [3.48, 7.34, 15.351], [9.675, 10.201, 16.392], [3.478, -0.012, 13.868], [3.639, 7.782, 17.564], [4.22, 2.538, 13.993], [6.434, 1.852, 15.754], [6.648, 7.743, 17.796], [8.647, 10.109, 12.688], [5.213, 4.598, 13.623], [8.28, 6.574, 14.151], [8.411, 3.067, 16.102], [7.795, 1.847, 11.808], [10.269, 1.828, 15.84], [4.215, 0.31, 16.359]]}, "notes_on_the_results": {"known_limit": "Where our DFT code holds a lanthanide's 4f shell in the core, it uses pslibrary's PAW files with an added f projector. That projector was set by agreement with VASP, so a repeat in VASP isn't wholly independent. "}, "run_times": ["melt and quench of 2 cells with the learned potential PET-MAD, 64 runs (165 atoms): 2,279 to 7,648 s each on 4 vCPUs (AMD EPYC, Intel Xeon).", "r²SCAN relaxation in our DFT code, 127 runs (165 atoms): 363 to 1,879 s each on 16 vCPUs (AMD EPYC, Intel Xeon).", "HSE06 single point in our DFT code, 4 runs (165 atoms): 775 to 1,304 s each on 16 vCPUs (AMD EPYC, Intel Xeon)."]}